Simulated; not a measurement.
{"reaction": "Hf(NEtMe)4 → Hf(NHMe)(NEtMe)3 + C2H4", "what": "Loss of an alkene from NEtMe in tetrakis(ethylmethylamido)hafnium (TEMAH), in the gas", "ligands": {"NEtMe": "ethylmethylamido", "NHMe": "methylamido"}, "about": "Each species is calculated as one uncharged molecule in vacuum, in its lowest form found, whatever its form in a real solid, liquid or vapour. Molecules are chosen to fill series, and some have never been made.", "series": ["Loss of an alkene from NEtMe in M(NEtMe)4, in the gas", "Loss of an alkene from X in HfX4, in the gas", "Loss of an alkene from NEtMe in Hf(NEtMe)Z3, in the gas"], "method": {"program": "The DFT code, in Gaussian basis sets, with all electrons and scalar relativity (X2C).", "structures": "Shapes, conformers and spins were searched with the learned potential OrbMol-v2. The lowest few of each spin were then relaxed in PBE0-D3(BJ), which also gave the harmonic vibrations. That used x2c-TZVPPall on C and H, and the energies' basis on other atoms.", "energies": "Single points on those structures, each with a search for lower electronic states, in x2c-TZVPPall (quadruple zeta from K on) with added diffuse functions, and with no counterpoise correction. Open shells are unrestricted, and so is a singlet where that lowers it. Each species has the spin that is lowest in ωB97M-V, which is the main method. ωB97M(2) is a double hybrid.", "thermal_terms": "An ideal gas at 1 bar, of rigid rotors with PBE0-D3(BJ)'s unscaled harmonic vibrations. The entropy of modes under about 100 cm⁻¹ is damped by Grimme's formula. Only one conformer counts, so entropies and free energies of floppy molecules are rough. All the methods share these terms, and the spin–orbit shift.", "charges_and_bond_orders": "Intrinsic charges and spin populations come from the DFT code's own form of intrinsic atomic orbitals, and bond orders are Wiberg–Mayer indices in similar orbitals.", "spin_orbit_coupling": "Its shift is that of self-consistent two-component PBE0, in a triple-zeta basis with spin–orbit core potentials on heavy atoms. A light degenerate radical has its first-order lowering instead, and a free F, Cl or Br atom has its hydride's shift plus that lowering (an atom's from the DFT code's built-in PBE atom)."}, "check_against_measurements": "This kind of step is unchecked, as the check had no such case. On 16 measured enthalpies of reductive elimination (of H2, CH4, SiH4 or a halogen, mostly from groups 13 and 14), ωB97M-V is off by a mean of 11 kJ/mol (3.7%), and passes the marks that were set beforehand.", "check_of_the_search": "Of 139 random reactions that were searched again, with 2.5 times the effort and other random starts, 0 of 263 species and 2 of 32 saddles came out over 4 kJ/mol lower. The largest fall in a barrier was 41 kJ/mol (13%). The reaction enthalpies moved by a mean of 0.1 kJ/mol (0.04%). That leaves out 1 whose repeat hadn't ended.", "products_less_reactants": {"enthalpy_at_298_K_kJ_per_mol": {"ωB97M-V": 77.0, "PBE0-D3(BJ)": 91.9, "r²SCAN-D4": 80.5, "ωB97M(2)": 80.7}, "agreement": "The 4 values agree on its sign. They span 15 kJ/mol, or 19% of ωB97M-V's.", "its_parts_kJ_per_mol": {"ωB97M-V electronic energy": 87.8, "spin–orbit shift": 0.1, "PBE0-D3(BJ) zero-point energy": -13.7, "heating to 298 K": 2.8}, "PBE0-D3(BJ)_entropy_at_298_K_J_per_mol_K": 168, "ωB97M-V_Gibbs_energy_at_1_bar_kJ_per_mol": {"298 K": 27, "500 K": -9, "700 K": -45}, "D3(BJ)_dispersion's_part_of_PBE0's_value_kJ_per_mol": 15.5}, "barrier": {"path": "One step, in the reactant's spin, in which a hydrogen moves from the alkyl group's second carbon to the ligand's donor atom, whose bond to that group breaks. No other mechanism was searched, and one may be faster.", "search": "It's the lowest found in 48 tries with the learned potential OrbMol-v2, refined in PBE0-D3(BJ). Only the potential's own saddle, which lies close by, was followed downhill to both sides.", "check_against_measurements": "This kind of step is unchecked, as the check had no such case. A check on 9 measured activation energies (of β-hydride elimination from alkyls of B, Al and Ga, and of the decay of SiH4, Si2H6 and GeH4) missed its marks, as only 5 gave a saddle in PBE0. With ωB97M-V added for such saddles, 9 of the same cases give one, and ωB97M-V is off by a mean of 10 kJ/mol (6.3%), and most on Si2H6, whose saddle lies under its products. Its changes between like molecules are 83% off, and too few are clear for a verdict.", "from_the_separate_reactants_to_the_saddle_without_tunnelling": {"enthalpy_at_298_K_kJ_per_mol": {"ωB97M-V": 273.7, "PBE0-D3(BJ)": 266.6, "r²SCAN-D4": 261.9, "ωB97M(2)": 273.9}, "agreement": "The 4 values agree on its sign. They span 12 kJ/mol, or 4% of ωB97M-V's.", "its_parts_kJ_per_mol": {"ωB97M-V electronic energy": 288.5, "spin–orbit shift": 0.1, "PBE0-D3(BJ) zero-point energy": -13.3, "heating to 298 K": -1.6}, "PBE0-D3(BJ)_entropy_at_298_K_J_per_mol_K": -13, "ωB97M-V_Gibbs_energy_at_1_bar_kJ_per_mol": {"298 K": 278, "500 K": 279, "700 K": 281}, "D3(BJ)_dispersion's_part_of_PBE0's_value_kJ_per_mol": -3.6}, "saddle_in_PBE0-D3(BJ)": {"imaginary_wavenumber_cm⁻¹": 1021, "breaking": [{"bond": "C–H", "length_Å": 1.699, "order": 0.3}, {"bond": "N–C", "length_Å": 1.538, "order": 0.89}], "forming": [{"bond": "N–H", "length_Å": 1.155, "order": 0.56}], "moving_hydrogen's_intrinsic_charge_e": 0.26, "centre's_intrinsic_charge_e": 1.36, "atoms_Å": "Hf 0.000 0.000 0.000; C 0.139 -1.042 -3.407; C 0.532 0.400 -3.175; N 0.535 0.777 -1.782; C 1.096 2.097 -1.580; H 0.804 -1.719 -2.867; H -0.880 -1.241 -3.073; H 0.197 -1.281 -4.470; H -0.140 1.063 -3.742; H 1.537 0.570 -3.591; H 1.158 2.345 -0.511; H 2.120 2.167 -1.973; H 0.498 2.885 -2.057; C -3.281 1.008 2.214; C -1.828 0.665 2.380; N -1.213 1.377 1.164; C -0.803 2.734 1.523; H -3.947 0.144 2.224; H -2.330 1.492 0.893; H -3.643 1.757 2.919; H -1.303 1.013 3.276; H -1.634 -0.410 2.281; H -1.632 3.234 2.037; H -0.563 3.312 0.630; H 0.069 2.726 2.179; C -2.897 -0.699 -1.014; C -2.207 -2.009 -0.690; N -0.870 -1.822 -0.171; C -0.248 -3.081 0.162; H -2.297 -0.083 -1.696; H -3.129 -0.116 -0.115; H -3.846 -0.881 -1.520; H -2.817 -2.565 0.038; H -2.164 -2.641 -1.591; H 0.766 -2.931 0.536; H -0.184 -3.740 -0.716; H -0.816 -3.623 0.932; C 2.027 0.084 3.451; C 1.621 -0.844 2.317; N 1.734 -0.267 0.989; C 3.093 -0.031 0.571; H 1.892 -0.410 4.415; H 1.416 0.988 3.443; H 3.074 0.379 3.374; H 0.580 -1.156 2.480; H 2.216 -1.769 2.368; H 3.694 -0.949 0.641; H 3.597 0.735 1.174; H 3.115 0.299 -0.468"}}, "rates": {"method": "Transition-state theory for this one path, with no tunnelling or recrossing. It's capped where the step or its reverse would outrun the collisions of hard spheres 5 Å across. It's the forward rate alone, in the high-pressure limit, so a small molecule at a reactor's pressure can be far slower, and a surface far faster. The rates aren't checked against measurements, and an error of 10 kJ/mol changes one 8-fold at 300 °C. The methods share their entropies, whose error can be tenfold too, and isn't in the spread.", "200 °C": {"log10_of_the_rate_per_s": {"ωB97M-V": -17.8, "PBE0-D3(BJ)": -17.0, "r²SCAN-D4": -16.5, "ωB97M(2)": -17.8}, "spread_across_methods_in_powers_of_ten": 1.3, "in_ωB97M-V": {"set_by": "the saddle", "ΔH_kJ_per_mol": 274, "log10_of_the_prefactor_of_exp(−ΔH/RT)_per_s": 12.4}}, "300 °C": {"log10_of_the_rate_per_s": {"ωB97M-V": -12.4, "PBE0-D3(BJ)": -11.8, "r²SCAN-D4": -11.3, "ωB97M(2)": -12.4}, "spread_across_methods_in_powers_of_ten": 1.1, "in_ωB97M-V": {"set_by": "the saddle", "ΔH_kJ_per_mol": 274, "log10_of_the_prefactor_of_exp(−ΔH/RT)_per_s": 12.5}}, "400 °C": {"log10_of_the_rate_per_s": {"ωB97M-V": -8.6, "PBE0-D3(BJ)": -8.1, "r²SCAN-D4": -7.7, "ωB97M(2)": -8.6}, "spread_across_methods_in_powers_of_ten": 0.9, "in_ωB97M-V": {"set_by": "the saddle", "ΔH_kJ_per_mol": 273, "log10_of_the_prefactor_of_exp(−ΔH/RT)_per_s": 12.6}}}, "species": [{"species": "Hf(NEtMe)4", "name": "tetrakis(ethylmethylamido)hafnium (TEMAH)", "formula": "C12H32HfN4", "spin": "singlet", "starts_relaxed": {"by the learned potential": 84, "by DFT, until clearly higher": 2}, "in_PBE0-D3(BJ)": {"bonds_to_the_centre": [{"ligand": "NEtMe", "count": 3, "distances_Å": {"Hf–N": 2.048}, "bond_order": 0.94, "relaxed_force_constant_N_per_m": 288, "ligand's_intrinsic_charge_e": -0.34}, {"ligand": "NEtMe", "count": 1, "distances_Å": {"Hf–N": 2.036}, "bond_order": 0.96, "relaxed_force_constant_N_per_m": 293, "ligand's_intrinsic_charge_e": -0.33}], "angles_degrees": {"N–Hf–N": [107, 108, 109, 110, 114]}, "centre's_charge_e": {"intrinsic": 1.36, "Bader": 2.45}, "dipole_moment_D": 0.15, "highest_filled_level_eV": -5.69, "orbital_gap_eV": 5.45, "zero_point_energy_kJ_per_mol": 1152.6, "entropy_at_298_K_J_per_mol_K": 720, "strongest_harmonic_infrared_bands_[cm⁻¹,km/mol]": [[1069, 111], [1181, 118], [2941, 194], [2952, 159], [2961, 570]], "atoms_Å": "Hf 0.000 0.000 0.000; C 0.936 -0.985 -2.979; C 0.595 0.491 -3.031; N 0.204 1.038 -1.754; C -0.120 2.440 -1.871; H 1.747 -1.184 -2.273; H 0.074 -1.584 -2.675; H 1.261 -1.336 -3.959; H -0.208 0.647 -3.771; H 1.464 1.048 -3.420; H -0.424 2.857 -0.909; H 0.737 3.026 -2.235; H -0.948 2.609 -2.575; C -3.308 1.913 1.786; C -2.203 0.905 2.073; N -0.964 1.160 1.375; C -0.288 2.355 1.823; H -3.524 1.955 0.716; H -3.032 2.917 2.111; H -4.225 1.638 2.311; H -2.020 0.881 3.160; H -2.551 -0.096 1.803; H -0.824 3.278 1.563; H 0.707 2.429 1.370; H -0.144 2.356 2.914; C -2.868 -0.695 -1.367; C -2.246 -1.984 -0.866; N -0.989 -1.787 -0.183; C -0.435 -3.050 0.243; H -2.217 -0.190 -2.085; H -3.065 -0.002 -0.545; H -3.820 -0.896 -1.861; H -2.958 -2.492 -0.195; H -2.108 -2.670 -1.720; H 0.524 -2.912 0.745; H -0.263 -3.726 -0.609; H -1.106 -3.575 0.939; C 2.524 -0.011 3.127; C 1.921 -0.920 2.064; N 1.866 -0.354 0.732; C 3.159 -0.130 0.140; H 2.496 -0.496 4.105; H 1.967 0.924 3.191; H 3.566 0.227 2.907; H 0.900 -1.179 2.379; H 2.476 -1.872 2.046; H 3.752 -1.057 0.100; H 3.757 0.612 0.684; H 3.047 0.239 -0.881"}}, {"species": "Hf(NHMe)(NEtMe)3", "name": "tris(ethylmethylamido)(methylamido)hafnium", "formula": "C10H28HfN4", "spin": "singlet", "starts_relaxed": {"by the learned potential": 56, "by DFT, until clearly higher": 2}, "in_PBE0-D3(BJ)": {"bonds_to_the_centre": [{"ligand": "NHMe", "count": 1, "distances_Å": {"Hf–N": 2.05}, "bond_order": 0.95, "relaxed_force_constant_N_per_m": 283, "ligand's_intrinsic_charge_e": -0.37}, {"ligand": "NEtMe", "count": 2, "distances_Å": {"Hf–N": 2.035}, "bond_order": 0.97, "relaxed_force_constant_N_per_m": 298, "ligand's_intrinsic_charge_e": -0.32}, {"ligand": "NEtMe", "count": 1, "distances_Å": {"Hf–N": 2.051}, "bond_order": 0.93, "relaxed_force_constant_N_per_m": 290, "ligand's_intrinsic_charge_e": -0.35}], "angles_degrees": {"N–Hf–N": [105, 108, 110, 112, 114]}, "centre's_charge_e": {"intrinsic": 1.35, "Bader": 2.45}, "dipole_moment_D": 0.53, "highest_filled_level_eV": -5.69, "orbital_gap_eV": 5.46, "zero_point_energy_kJ_per_mol": 1004.8, "entropy_at_298_K_J_per_mol_K": 668, "strongest_harmonic_infrared_bands_[cm⁻¹,km/mol]": [[1178, 123], [2945, 205], [2953, 139], [2960, 436], [2988, 163]], "atoms_Å": "Hf 0.000 0.000 0.000; C 0.063 2.809 1.442; N -0.505 1.484 1.321; H 0.506 2.990 2.430; H 0.863 2.943 0.709; H -0.668 3.607 1.259; H -1.210 1.333 2.030; C 2.054 -0.411 -2.831; C 2.811 0.025 -1.595; N 1.982 0.182 -0.427; C 2.781 0.517 0.733; H 1.295 0.320 -3.113; H 2.742 -0.535 -3.669; H 1.547 -1.365 -2.666; H 3.600 -0.715 -1.380; H 3.343 0.967 -1.808; H 3.319 1.467 0.601; H 2.157 0.624 1.628; H 3.532 -0.256 0.948; C 1.662 -3.089 0.700; C 0.220 -3.041 1.153; N -0.424 -1.790 0.853; C -1.809 -1.774 1.267; H 1.742 -2.928 -0.378; H 2.256 -2.318 1.194; H 2.103 -4.060 0.933; H -0.338 -3.866 0.679; H 0.172 -3.239 2.236; H -2.392 -2.575 0.790; H -2.299 -0.829 0.984; H -1.923 -1.878 2.356; C -0.863 2.482 -2.000; C -1.422 1.185 -2.547; N -1.087 0.038 -1.739; C -1.590 -1.174 -2.341; H -1.099 3.315 -2.663; H -1.278 2.703 -1.015; H 0.227 2.432 -1.908; H -1.042 1.033 -3.571; H -2.516 1.274 -2.650; H -1.350 -2.045 -1.729; H -2.683 -1.145 -2.467; H -1.157 -1.338 -3.340"}}, {"species": "C2H4", "name": "ethylene", "formula": "C2H4", "smiles": "C=C", "spin": "singlet"}], "run_times": ["search over shapes, conformers and spins, with the learned potential OrbMol-v2, 3 runs (6 to 49 atoms): 14 to 868 s each on 4 vCPUs (AMD EPYC, Intel Xeon).", "PBE0-D3(BJ) relaxations and vibrations, in the DFT code (49 atoms): 714 s on 32 vCPUs (AMD EPYC).", "single points in four functionals, with PBE0's charges and bond orders, in the DFT code, 2 runs (49 atoms): 189 to 196 s each on 32 vCPUs (AMD EPYC).", "PBE0-D3(BJ) relaxations and vibrations, in the DFT code (43 atoms): 772 s on 16 vCPUs (AMD EPYC).", "single points in four functionals, with PBE0's charges and bond orders, in the DFT code (43 atoms): 272 s on 16 vCPUs (AMD EPYC).", "PBE0-D3(BJ) relaxations and vibrations, in the DFT code (6 atoms): 10 s on 4 vCPUs (AMD EPYC).", "single points in four functionals, with PBE0's charges and bond orders, in the DFT code (6 atoms): 17 s on 4 vCPUs (AMD EPYC).", "PBE0 single points without and with spin–orbit coupling, in the DFT code, 3 runs (43 to 49 atoms): 24 to 30 s each on 16 vCPUs (AMD EPYC).", "PBE0 single points without and with spin–orbit coupling, in the DFT code (6 atoms): 3 s on 4 vCPUs (AMD EPYC).", "search for the saddle point, with the learned potential OrbMol-v2 (49 atoms): 2,745 s on 4 vCPUs (AMD EPYC).", "PBE0-D3(BJ) saddle search and vibrations, in the DFT code (49 atoms): 312 s on 32 vCPUs (AMD EPYC)."]}